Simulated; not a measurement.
{"material": "amorphous SiO₂/largely crystalline HfO₂ with an oxide layer of 75% In and 25% Ho", "family": "dipole layers between amorphous silica and largely crystalline hafnia", "design": {"dopant": "Ho", "codopant": "In", "share": 75}, "added_cations_1e14_per_cm2": {"Ho": 1.81, "In": 5.44}, "method": "Learned potentials made this structure. NEP89 quenched the two films, and PET-MAD relaxed them, and then, with every mass set to 25 u, melted the middle of the stack at 5000 K, held it at 3200 K for 4.5 ps, cooled it to 1400 K in 9 ps and then to 100 K, and relaxed it. r²SCAN in our DFT code at 500 eV (PAW, Γ point, dipole correction) then relaxed it for up to 12 steps, towards 0.12 eV/Å. Atoms tagged 0 stayed where the potentials put them, and those tagged 2 moved as one body. The undoped stacks' and crystalline oxides' values were calculated beforehand in our DFT code, with the same PAW files. A threshold shift is the vacuum step of a blank, which is the same stack with a layer of HfO₂, less this stack's. The learned potential is poor for open 4f shells, so it melted Y in place of Ho, and only the DFT relaxation tells the two apart. There Ho is trivalent, with its 4f electrons held in the core, so their levels are left out of the gap.", "check_against_measurements": "This method missed its check: for six elements, differences between mean shifts were 0.32 V off, where 0.25 was allowed and predicting no change gives 0.44. That supports a large change's direction, and not its size. The other quantities are unchecked. No measured shift was compared for Ho. No measured shift was compared for In.", "limits": "There is no silicon channel, gate metal or fixed charge, and the layer was put at the interface by hand. The potentials have no explicit long-range electrostatics. PET-MAD's energies favour large dipoles more than r²SCAN's do, so it probably exaggerates differences between layers. The slab's free faces can set its gap. The melt's height is fixed by an assumed volume for each oxide, which the added thickness mostly repeats.", "note": "This is one small glass. Its step scatters from glass to glass by 0.6 to 1.2 V, depending on the layer, so only the mean of many is a prediction. A state's shares are as our DFT code divides it among the atoms, and another division would give other shares.", "caution": "Some of these results are doubtful; see the notes after them.", "zero_of_the_shifts": "The blank only adds HfO₂ to HfO₂, which should shift nothing, yet its vacuum step lies 0.26 ± 0.05 V from that of the stack with no layer, for an unknown cause. So the zero of these shifts is unsure by about that much, and those from the blank were mostly more negative than the measured ones. This layer's mean shift is negative from the blank and positive from the stack with no layer, so the calculation doesn't show which way it moves a threshold.", "threshold_shift_of_all_cells_V": {"mean": -0.193, "standard_error": 0.067, "cells": 126, "mean_from_the_stack_with_no_layer": 0.059}, "r2SCAN": {"vacuum_step_hafnia_less_silica_eV": -1.318, "slab_gap_eV": 3.516, "highest_filled_state_shares": {"O": 0.95, "Si": 0.0, "Hf": 0.03, "Ho": 0.0, "In": 0.01}, "lowest_empty_state_shares": {"O": 0.55, "Si": 0.04, "Hf": 0.06, "Ho": 0.01, "In": 0.33}, "threshold_shift_V": -0.021, "largest_force_left_eV_per_angstrom": 0.096, "dopants": {"Ho": {"effective_coordination_number": 5.29, "oxygen_bond_angstrom": 2.238, "share_of_its_oxygens_on_Si": 0.69, "share_of_its_oxygens_on_Hf": 0.54}, "In": {"effective_coordination_number": 5.01, "oxygen_bond_angstrom": 2.146, "share_of_its_oxygens_on_Si": 0.42, "share_of_its_oxygens_on_Hf": 0.65}}, "Si_O_Si_bridges": 39, "oxygens_on_one_Si": 18, "O_O_bonds": 0}, "structure_from_the_learned_potentials": {"cell_angstrom": [10.5, 10.5, 29.0], "elements": "O Si O O O O Si O O O Si O O O Si O O Si O Si O Si O O O Si O Si Si O Si Si O O O O Si O O O O O Si O O O O O Si Si Si Si O O O O O O O O Si O O Si Si Si O O Si O Si O Hf O O O Hf Hf Hf O O O Hf Hf O O O Hf Hf O O Hf O O O O Hf O O Hf Hf Hf O O O O O O Hf O Hf O O O O O Hf O Hf Hf O Hf O Hf O O O O O O Hf O Hf O O O O O Hf Hf O O O O O Ho O O O In O O O O In In In O O O In Ho In O", "tags": "10101111011001011011101010001011110111000010000100101010010000010110110022222221112212211212111112211222112221112121212121212121221122121211121111111111111111111111", "positions_angstrom": [[8.329, 10.203, 13.926], [9.276, 6.598, 8.799], [1.538, 9.946, 10.568], [2.996, 5.014, 5.082], [8.438, 2.648, 10.628], [8.842, 7.247, 12.807], [1.165, 6.231, 14.628], [2.504, 4.934, 19.136], [1.563, 6.036, 6.813], [8.806, 6.264, 10.303], [0.417, 0.51, 11.022], [9.256, 2.443, 7.367], [2.486, 1.594, 8.807], [7.586, 4.145, 17.354], [8.118, 1.306, 7.256], [9.661, 0.46, 9.942], [4.166, 5.028, 12.273], [5.619, 5.34, 8.353], [3.73, 1.74, 12.604], [3.029, 9.323, 10.383], [8.664, 4.613, 12.353], [3.418, 9.474, 7.336], [10.03, 0.539, 18.396], [8.483, 7.932, 8.281], [5.823, 0.336, 13.398], [4.455, 5.193, 5.785], [5.246, 6.572, 5.423], [1.819, 4.564, 6.15], [7.363, 0.536, 12.918], [4.248, 5.209, 7.443], [2.731, 0.065, 15.499], [1.698, 2.844, 9.628], [1.701, 5.637, 13.196], [2.405, 4.059, 10.479], [0.328, 7.123, 8.746], [6.628, 6.175, 11.848], [6.057, 4.041, 16.814], [3.439, 10.088, 14.122], [0.644, 3.569, 8.654], [4.739, 2.2, 7.499], [10.146, 8.079, 6.372], [4.772, 8.794, 6.76], [8.264, 6.142, 11.842], [6.522, 4.073, 7.834], [7.016, 1.912, 6.222], [3.622, 9.763, 8.939], [6.17, 6.789, 7.881], [7.394, 0.323, 11.289], [5.922, 2.996, 6.743], [5.887, 7.631, 6.508], [8.173, 1.132, 10.093], [8.675, 8.676, 6.855], [10.499, 0.359, 12.525], [8.685, 10.321, 6.904], [1.07, 2.051, 10.921], [0.257, 4.085, 6.046], [2.465, 3.141, 6.671], [0.33, 7.631, 14.614], [2.119, 8.528, 7.189], [7.323, 1.287, 8.67], [10.026, 3.853, 7.5], [3.101, 0.407, 6.603], [5.366, 3.873, 5.483], [5.568, 5.007, 11.484], [0.922, 7.451, 7.252], [7.856, 3.262, 12.007], [6.286, 3.584, 11.772], [9.201, 5.213, 7.9], [4.249, 0.266, 12.874], [5.248, 5.228, 9.898], [3.167, 1.871, 7.351], [7.318, 8.254, 6.018], [9.737, 2.341, 22.388], [8.382, 9.345, 23.849], [3.132, 5.841, 23.859], [8.382, 5.84, 23.85], [9.75, 5.84, 22.382], [7.081, 4.088, 23.488], [9.75, 9.342, 22.38], [7.482, 5.689, 19.627], [9.209, 9.197, 16.358], [1.911, 2.196, 19.199], [1.835, 7.59, 23.488], [7.087, 7.591, 23.48], [10.138, 7.653, 18.307], [8.324, 0.605, 21.898], [5.932, 2.343, 23.916], [6.293, 7.358, 16.418], [6.288, 7.462, 19.862], [3.074, 4.083, 21.907], [7.373, 2.433, 19.608], [1.828, 0.593, 23.496], [1.087, 2.664, 14.292], [2.062, 9.615, 19.44], [4.82, 9.122, 20.192], [10.186, 2.388, 20.352], [3.847, 9.033, 18.387], [0.68, 2.341, 23.918], [5.603, 4.088, 22.104], [0.72, 3.491, 16.068], [0.887, 4.037, 19.83], [4.498, 5.841, 22.386], [0.354, 4.088, 22.105], [5.942, 5.846, 23.908], [4.96, 2.384, 20.36], [5.085, 3.97, 18.208], [3.086, 7.593, 21.904], [5.602, 0.595, 22.104], [4.486, 2.342, 22.395], [7.373, 0.541, 17.852], [0.794, 0.649, 19.904], [5.081, 5.826, 20.391], [5.943, 9.34, 23.91], [6.655, 8.116, 14.675], [5.613, 7.593, 22.092], [10.256, 4.105, 18.089], [7.081, 0.594, 23.487], [0.148, 5.147, 15.292], [4.497, 9.343, 22.388], [8.702, 9.421, 18.374], [3.124, 2.344, 23.876], [0.933, 7.719, 19.865], [8.325, 4.082, 21.9], [6.211, 4.105, 20.032], [0.691, 5.844, 23.912], [10.11, 9.286, 20.27], [3.131, 9.344, 23.86], [2.861, 9.393, 16.629], [0.354, 0.595, 22.105], [3.073, 0.605, 21.909], [3.314, 5.736, 17.541], [2.324, 7.425, 18.342], [1.829, 4.088, 23.495], [8.374, 2.343, 23.867], [5.416, 9.192, 16.841], [0.364, 7.592, 22.095], [4.861, 7.179, 18.196], [8.337, 7.593, 21.894], [6.234, 0.722, 19.794], [8.618, 8.128, 14.607], [4.689, 0.632, 18.429], [0.69, 9.338, 23.911], [7.42, 7.738, 18.129], [5.402, 5.446, 16.236], [2.597, 3.885, 16.767], [2.395, 3.284, 12.681], [7.944, 2.088, 13.155], [5.903, 2.666, 16.017], [1.115, 0.041, 15.43], [10.072, 1.008, 14.406], [2.922, 7.716, 10.369], [2.284, 6.501, 15.839], [7.293, 9.449, 19.925], [0.083, 5.881, 20.292], [3.568, 2.413, 18.043], [8.739, 2.304, 17.983], [5.711, 0.66, 16.409], [3.541, 1.328, 16.099], [8.221, 6.632, 16.018], [9.639, 2.209, 16.093], [8.82, 5.857, 17.926], [0.871, 8.479, 16.549], [2.627, 6.066, 11.338], [4.035, 9.82, 11.57]]}, "structure_after_r2SCAN": {"cell_angstrom": [10.5, 10.5, 29.0], "elements": "O Si O O O O Si O O O Si O O O Si O O Si O Si O Si O O O Si O Si Si O Si Si O O O O Si O O O O O Si O O O O O Si Si Si Si O O O O O O O O Si O O Si Si Si O O Si O Si O Hf O O O Hf Hf Hf O O O Hf Hf O O O Hf Hf O O Hf O O O O Hf O O Hf Hf Hf O O O O O O Hf O Hf O O O O O Hf O Hf Hf O Hf O Hf O O O O O O Hf O Hf O O O O O Hf Hf O O O O O Ho O O O In O O O O In In In O O O In Ho In O", "tags": "10101111011001011011101010001011110111000010000100101010010000010110110022222221112212211212111112211222112221112121212121212121221122121211121111111111111111111111", "positions_angstrom": [[8.219, 10.132, 13.822], [9.276, 6.598, 8.799], [1.532, 9.864, 10.519], [2.996, 5.014, 5.082], [8.481, 2.586, 10.632], [8.85, 7.25, 12.611], [1.049, 6.121, 14.424], [2.37, 4.706, 18.849], [1.563, 6.036, 6.813], [8.729, 6.174, 10.238], [0.388, 0.415, 10.933], [9.256, 2.443, 7.367], [2.486, 1.594, 8.807], [7.448, 3.959, 17.076], [8.118, 1.306, 7.256], [9.635, 0.392, 9.849], [4.136, 4.977, 12.25], [5.619, 5.34, 8.353], [3.698, 1.669, 12.459], [3.022, 9.241, 10.337], [8.615, 4.574, 12.334], [3.418, 9.474, 7.336], [9.88, 0.343, 18.098], [8.483, 7.932, 8.281], [5.736, 0.282, 13.372], [4.455, 5.193, 5.785], [5.246, 6.572, 5.423], [1.819, 4.564, 6.15], [7.267, 0.499, 12.85], [4.248, 5.209, 7.443], [2.586, -0.068, 15.288], [1.665, 2.794, 9.621], [1.59, 5.53, 13.001], [2.394, 3.984, 10.464], [0.328, 7.123, 8.746], [6.587, 6.125, 11.849], [5.936, 3.846, 16.486], [3.305, 9.974, 13.915], [0.644, 3.569, 8.654], [4.739, 2.2, 7.499], [10.146, 8.079, 6.372], [4.772, 8.794, 6.76], [8.216, 6.081, 11.777], [6.522, 4.073, 7.834], [7.016, 1.912, 6.222], [3.622, 9.763, 8.939], [6.17, 6.789, 7.881], [7.325, 0.298, 11.229], [5.922, 2.996, 6.743], [5.887, 7.631, 6.508], [8.172, 1.09, 10.07], [8.675, 8.676, 6.855], [10.375, 0.192, 12.393], [8.685, 10.321, 6.904], [1.025, 1.967, 10.885], [0.257, 4.085, 6.046], [2.465, 3.141, 6.671], [0.239, 7.528, 14.424], [2.119, 8.528, 7.189], [7.323, 1.287, 8.67], [10.026, 3.853, 7.5], [3.101, 0.407, 6.603], [5.366, 3.873, 5.483], [5.535, 4.963, 11.463], [0.922, 7.451, 7.252], [7.825, 3.22, 11.968], [6.263, 3.533, 11.672], [9.201, 5.213, 7.9], [4.188, 0.193, 12.756], [5.202, 5.233, 9.885], [3.167, 1.871, 7.351], [7.318, 8.254, 6.018], [9.557, 2.135, 22.057], [8.202, 9.139, 23.518], [2.951, 5.635, 23.528], [8.201, 5.635, 23.519], [9.57, 5.634, 22.051], [6.9, 3.882, 23.157], [9.569, 9.136, 22.049], [7.336, 5.495, 19.319], [9.129, 9.039, 16.139], [1.738, 1.999, 18.868], [1.655, 7.385, 23.158], [6.906, 7.386, 23.149], [10.012, 7.445, 18.018], [8.143, 0.399, 21.567], [5.752, 2.137, 23.586], [6.154, 7.159, 16.104], [6.15, 7.25, 19.558], [2.893, 3.878, 21.576], [7.203, 2.226, 19.328], [1.647, 0.387, 23.165], [0.991, 2.549, 14.087], [1.887, 9.414, 19.115], [4.658, 8.923, 19.891], [10.017, 2.192, 20.023], [3.713, 8.823, 18.091], [0.499, 2.135, 23.587], [5.422, 3.883, 21.773], [0.589, 3.386, 15.851], [0.742, 3.84, 19.546], [4.317, 5.636, 22.055], [0.174, 3.883, 21.774], [5.762, 5.64, 23.577], [4.768, 2.196, 20.015], [4.952, 3.808, 17.876], [2.906, 7.387, 21.573], [5.421, 0.389, 21.773], [4.305, 2.137, 22.064], [7.226, 0.336, 17.582], [0.643, 0.448, 19.589], [4.922, 5.625, 20.067], [5.763, 9.134, 23.579], [6.557, 8.03, 14.423], [5.432, 7.387, 21.761], [10.125, 3.958, 17.809], [6.9, 0.388, 23.156], [0.02, 5.039, 15.072], [4.317, 9.137, 22.057], [8.56, 9.222, 18.116], [2.943, 2.138, 23.546], [0.789, 7.514, 19.568], [8.144, 3.876, 21.569], [6.067, 3.912, 19.715], [0.51, 5.639, 23.582], [9.946, 9.086, 19.957], [2.951, 9.138, 23.529], [2.735, 9.227, 16.371], [0.173, 0.39, 21.774], [2.892, 0.399, 21.578], [3.201, 5.541, 17.286], [2.207, 7.217, 18.089], [1.648, 3.882, 23.164], [8.194, 2.137, 23.536], [5.272, 8.986, 16.563], [0.184, 7.386, 21.764], [4.741, 6.962, 17.878], [8.157, 7.388, 21.564], [6.06, 0.502, 19.488], [8.52, 8.049, 14.413], [4.538, 0.415, 18.13], [0.509, 9.133, 23.58], [7.282, 7.547, 17.831], [5.301, 5.239, 15.878], [2.484, 3.721, 16.474], [2.401, 3.23, 12.629], [7.859, 2.04, 13.111], [5.797, 2.457, 15.717], [0.977, -0.106, 15.247], [9.979, 0.905, 14.233], [2.942, 7.635, 10.274], [2.185, 6.358, 15.61], [7.128, 9.238, 19.65], [-0.07, 5.677, 19.989], [3.453, 2.239, 17.795], [8.582, 2.109, 17.721], [5.586, 0.443, 16.082], [3.404, 1.188, 15.866], [8.091, 6.472, 15.714], [9.519, 2.095, 15.874], [8.688, 5.676, 17.607], [0.765, 8.335, 16.34], [2.612, 5.981, 11.228], [4.074, 9.723, 11.476]]}, "notes_on_the_results": {"known_limit": "Where our DFT code holds a lanthanide's 4f shell in the core, it uses pslibrary's PAW files with an added f projector. That projector was set by agreement with VASP, so a repeat in VASP isn't wholly independent. "}, "run_times": ["melt and quench of 2 cells with the learned potential PET-MAD, 64 runs (164 atoms): 1,989 to 6,169 s each on 4 vCPUs (AMD EPYC, Intel Xeon).", "r²SCAN relaxation in our DFT code, 128 runs (164 atoms): 141 to 1,187 s each on 16 vCPUs (AMD EPYC, Intel Xeon).", "HSE06 single point in our DFT code, 4 runs (164 atoms): 423 to 1,317 s each on 16 vCPUs (AMD EPYC, Intel Xeon)."]}